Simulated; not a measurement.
{"formula": "Pd2TiAl", "space_group": "Fm-3m", "property": "surface energy and work function", "of": {"face": "(1 0 0)", "terminations": ["TiAl, with 2 Pd at 1.55 Å beneath it as cut", "2 Pd, with TiAl at 1.55 Å beneath it as cut"]}, "method": {"name": "r²SCAN on a slab", "program": "dft", "known_error": "In our r²SCAN tests, work functions were 0.2 eV too low on average and up to 0.7 (37 faces of 16 crystals), and five elements' mean surface energies within 21% of measurement; compounds' are untested."}, "notes": ["The surface stress is rough: in our test on one face of a metal, it went from 0.8 to 1.9 N/m with the mesh and the thickness.", "The cut breaks 20.7 Pd–Al (2.69 Å), 20.7 Pd–Ti (2.69 Å), 10.4 Pd–Pd (3.11 Å) and 10.4 Ti–Al (3.11 Å) bonds per nm², for the two new faces together.", "The slab's two sides differ, so its energy and stress are their means, and any pair of numbers is in the order of the terminations.", "The slab is bare and stoichiometric. A learned potential (PET-OMat) chose its cut and starting positions, from which r²SCAN relaxed it, with its middle held. A reconstruction may have been missed, and no other thickness was tried."], "structure": {"cell": {"a": 6.211}, "sites": [["Pd", "8c", 0.25, 0.25, 0.25], ["Ti", "4a", 0, 0, 0], ["Al", "4b", 0.5, 0.5, 0.5]], "relaxed_in": "r²SCAN", "starting_structure": "a calculated one from the Materials Cloud three-dimensional crystals database, as copied in the data set Massive Atomic Diversity", "slab": {"atoms": 20, "thickness_A": 15.5, "surface_cell": {"a": 4.39, "b": 4.39, "gamma": 90.0}}}, "values": {"mean_surface_energy_J_per_m2": 2.03, "work_function_eV": [3.92, 4.61], "mean_tensile_surface_stress_averaged_over_directions_N_per_m": 2.8, "outer_atoms_move_out_from_slab_middle_A": [{"Ti": -0.04, "Al": -0.09}, {"Pd": -0.12}]}, "ground_state": {"method": "r²SCAN", "program": "dft", "energy_above_hull_meV_per_atom": 0, "magnetic_order": "none"}, "notes_on_the_results": {"notes": ["Another cut of this face gives 2.09 J/m²."]}, "run_times": {"this_property": ["The learned potential PET-OMat, first guess at the structure, which DFT may not use (4 atoms): 13 s on 4 vCPUs (AMD EPYC).", "The learned potential PET-OMat, screening and relaxations of candidate slabs, 3 runs (at most 112 atoms): from 26 s (1 face) to 72 s (8 faces) on 16 vCPUs (Intel Xeon), summing to 2.1 min.", "r²SCAN relaxation in a fixed cell, 5 runs (cell with vacuum): from 20 s (20 atoms, 81 k-points, 4 steps) to 42 s (28 atoms, 54 k-points, 6 steps) on 16 vCPUs (AMD EPYC), summing to 2.5 min.", "r²SCAN single point, 5 runs: from 14 s (20 atoms, 169 k-points, cell with vacuum) to 42 s (32 atoms, 104 k-points, cell with vacuum) on 16 vCPUs (AMD EPYC), summing to 2.5 min.", "r²SCAN single point, 4 runs: from 29 s (4 atoms, 3,211 k-points) to 72 s (16 atoms, 169 k-points, cell with vacuum) on 4 vCPUs (AMD EPYC), summing to 3.1 min.", "Together these used 2.1 vCPU-hours.", "These runs were for 5 cuts of its faces together."]}}